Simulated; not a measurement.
{"formula": "Y3TaO7", "space_group": "Cmcm", "property": "Seebeck coefficient against doping and temperature", "of": {"carriers": "holes"}, "method": {"name": "Boltzmann equation at a constant relaxation time, on r²SCAN's bands with spin–orbit coupling", "program": "The DFT code and BoltzTraP2 26.3.1"}, "notes": ["BoltzTraP2 interpolated the bands from 121 k-points that symmetry leaves distinct, and misses further points near the edges by about 1 meV.", "Each mass is that of one parabolic band with as many holes and the same conductivity or Seebeck coefficient.", "The values without an axis are for grains of all orientations side by side.", "While one sign of carrier conducts, the coefficient depends on how the relaxation time changes with energy, and not on its length. The second set of values has scattering in proportion to the density of states, which in doped crystals missed measurements by more, nearly always falling short, and sometimes had the wrong sign.", "Doping only moves the Fermi level in the static crystal's bands, which is crude at 10²¹ per cm³. Phonon drag and polarons are left out, and whether the crystal can be so doped or so heated isn't calculated.", "The remaining notes are on the crystal's structure and ground state.", "In a wide-gap oxide of Ti, V, Nb, Ta, Mo or W, the gap in r²SCAN is typically 0 to 15% below the measured edge of absorption, by our tests.", "With spin–orbit coupling a gap in r²SCAN is usually too narrow, so it needn't be nearer the real one than the gap without."], "caution": "Some of these results are doubtful; see the notes after them.", "structure": {"cell": {"a": 7.405, "b": 10.488, "c": 7.466}, "sites": [["Y", "4a", 0, 0, 0], ["Y", "8g", 0.2329, 0.267, 0.25], ["Ta", "4b", 0, 0.5, 0], ["O", "4c", 0, 0.138, 0.25], ["O", "4c", 0, 0.4342, 0.25], ["O", "4c", 0, 0.8709, 0.25], ["O", "16h", 0.1968, 0.3754, 0.532]], "relaxed_in": "r²SCAN", "starting_structure": "a calculated one from the Materials Project"}, "values": {"net_doping_per_cm3": [1e+18, 1e+19, 1e+20, 1e+21], "seebeck_coefficient_microvolt_per_K": {"300 K": [583, 386, 197, 74], "600 K": [686, 488, 294, 129], "900 K": [747, 549, 353, 170]}, "seebeck_coefficient_with_scattering_by_density_of_states_microvolt_per_K": {"300 K": [530, 333, 149, 10], "600 K": [614, 416, 221, 49], "900 K": [670, 472, 275, 90]}, "seebeck_coefficient_by_axis_microvolt_per_K": {"a": {"300 K": [583, 386, 198, 83], "600 K": [693, 495, 301, 137], "900 K": [752, 554, 358, 173]}, "b": {"300 K": [592, 394, 205, 74], "600 K": [692, 494, 300, 131], "900 K": [756, 558, 362, 180]}, "c": {"300 K": [575, 378, 188, 43], "600 K": [659, 461, 265, 92], "900 K": [716, 517, 321, 139]}}, "conductivity_over_relaxation_time_1e18_per_ohm_m_s": {"300 K": [0.016, 0.16, 1.6, 14], "600 K": [0.014, 0.14, 1.4, 12], "900 K": [0.011, 0.11, 1.1, 9.1]}, "conductivity_over_relaxation_time_by_axis_1e18_per_ohm_m_s": {"a": {"300 K": [0.028, 0.28, 2.7, 25], "600 K": [0.025, 0.25, 2.5, 22], "900 K": [0.02, 0.2, 2.0, 17]}, "b": {"300 K": [0.0095, 0.096, 0.97, 9.3], "600 K": [0.0089, 0.089, 0.88, 7.7], "900 K": [0.0072, 0.072, 0.71, 6.2]}, "c": {"300 K": [0.01, 0.1, 0.97, 6.7], "600 K": [0.0077, 0.076, 0.74, 5.1], "900 K": [0.0052, 0.051, 0.5, 3.7]}}, "fermi_level_below_the_valence_band_top_eV": {"300 K": [-0.11, -0.05, 0.02, 0.16], "600 K": [-0.28, -0.16, -0.04, 0.13], "900 K": [-0.49, -0.31, -0.13, 0.08]}, "conductivity_mass_in_electron_masses": {"300 K": [1.8, 1.8, 1.8, 2.1], "600 K": [2.0, 2.0, 2.1, 2.4], "900 K": [2.6, 2.6, 2.7, 3.1]}, "seebeck_mass_in_electron_masses": {"300 K": [2.0, 2.0, 2.0, 2.6], "600 K": [2.2, 2.2, 2.3, 2.5], "900 K": [2.4, 2.4, 2.4, 2.4]}, "highest_power_factor_over_relaxation_time_1e10_W_per_m_K2_s": {"300 K": 7.6, "600 K": 19, "900 K": 26}, "doping_at_that_power_factor_per_cm3": {"300 K": 1e+21, "600 K": 8e+20, "900 K": 1e+21}, "seebeck_coefficient_at_that_power_factor_microvolt_per_K": {"300 K": 74, "600 K": 145, "900 K": 172}, "with_a_coefficient_of_at_least_100_microvolt_per_K": {"highest_power_factor_over_relaxation_time_1e10_W_per_m_K2_s": {"300 K": 7.0}, "doping_at_that_power_factor_per_cm3": {"300 K": 5e+20}, "seebeck_coefficient_at_that_power_factor_microvolt_per_K": {"300 K": 101}}, "gap_of_these_bands_eV": 3.96}, "ground_state": {"method": "r²SCAN", "program": "dft", "energy_above_hull_meV_per_atom": 0, "magnetic_order": "none"}, "notes_on_the_results": {"notes": ["The bands have a gap of 3.96 eV, against a gap of 4.06 eV without spin–orbit coupling.", "Within 0.3 eV of their top, the valence bands have maxima at the zone-boundary point k = (0, 1, 0) (one valley), at the zone-boundary point k = (0, 1, 0) (one valley, 0.14 eV lower) and at a point near k = (0.37, 0, 0) (2 valleys, 0.27 eV lower). Here k is in the reciprocal axes of the conventional cell. Valleys with a barrier of under 15 meV between them count as one.", "The highest power factor is sought among the dopings of 10¹⁷ to 10²¹ per cm³ that give the coefficient the carriers' own sign, and leave the Fermi level within 0.5 eV of the gap. At 300 K it is still rising at one of those limits. At 300 K its coefficient is under 100 μV/K in size, so the carriers' own conduction of heat would leave a poor thermoelectric."], "on_the_method": {"known_error": "In our only tests with gaps over 1 eV in r²SCAN, on three oxides and TiCoSb, whose gaps reach 2.2 eV, it fell short of all 14 measured coefficients, typically by a third."}}, "run_times": {"this_property": ["r²SCAN+SOC single point with band energies, 2 runs (22 atoms, 36 k-points): 34 s (bands at 32 k-points) and 74 s (bands at 129 k-points) on 16 vCPUs (AMD EPYC).", "BoltzTraP2, band interpolation and Boltzmann transport (22 atoms, 18 bands, 121 irreducible k-points): 5 s on 4 vCPUs (AMD EPYC).", "BoltzTraP2, band interpolation and search for valleys (22 atoms, 18 bands, 121 irreducible k-points): 2 s on 4 vCPUs (AMD EPYC).", "Together these used 29 vCPU-minutes."]}}